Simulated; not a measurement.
{"formula": "Sr5Au2Sn", "space_group": "I4/mcm", "property": "relaxed structure and formation energy", "method": {"name": "r²SCAN", "program": "dft", "known_error": "On alloys and other crystals with few anions or none in our tests, it missed measured formation enthalpies by 0.05 eV per atom and volumes by 1.5% on average. Its competing phases and elements may have used any of our builds. Put on one zero, their energies agreed within 0.13 meV per atom in nine of ten, but about one magnetic run in fifty ended in another state."}, "notes": ["A learned potential took the relaxation's first steps, and DFT finished it. No distortion of lower symmetry was looked for, except any that an order of spins or orbitals brings, so the crystal may be unstable against one.", "The values with spin–orbit coupling rest on a further run, with no atom moved and the spins started along c. All the others leave it out.", "The hull is built from a list of measured and predicted phases of these elements, in the same method. Most of those were relaxed by a learned potential and then loosely by DFT, which in a few left the potential's cell as it was.", "In our tests the cohesive energies of 22 transition metals missed by 0.4 eV per atom on average, and a compound carries its elements' errors in proportion.", "The states at the Fermi level are averaged over about 0.1 eV.", "A label such as Sr1 counts that element's sites, in the structure's order.", "The formation energy is relative to fcc Sr (ferromagnetic in r²SCAN, unlike the real metal; the moments lower that metal by about 8 meV per Sr atom), fcc Au and grey Sn.", "Our list of phases has no other structure of this formula, so none was compared.", "r²SCAN puts grey tin, the reference for Sn, about 0.1 eV per atom too far below white tin, the metal (against the real difference in Mehl et al., arXiv:2010.07168). So a metal's formation energy can be about 0.1 eV too high for each Sn atom, as our fit to measured intermetallics also finds, with a wide scatter. That changes its energy above the hull only where elemental Sn is a competing phase."], "caution": "Some of these results are doubtful; see the notes after them.", "values": {"formation_energy_eV_per_atom": -0.694, "energy_above_hull_meV_per_atom": 21, "cohesive_energy_eV_per_atom": 3.08, "band_gap_eV": 0.0, "states_at_fermi_level_per_eV_per_atom": 0.62, "unenhanced_sommerfeld_coefficient_mJ_per_K2_per_mol_of_atoms": 1.46, "density_g_per_cm3": 5.68, "volume_Å3_per_atom": 34.73, "magnetic_order": "ferromagnetic", "kind_of_order_is_decided_in_this_method": false, "net_moment_μB_per_formula_unit": 0.27, "formation_energy_with_spin_orbit_eV_per_atom": -0.701, "band_gap_with_spin_orbit_eV": 0.0, "states_at_fermi_level_with_spin_orbit_per_eV_per_atom": 0.68, "dimensions_of_bonding": 3, "is_polar": false, "nearest_neighbours_Å": {"Au–Au": 2.88, "Sr–Au": 3.28, "Sr–Sn": 3.56}, "neighbours": {"Sr1": "4 Au at 3.36 Å, 8 Sr at 3.81 Å and 2 Sn at 3.91 Å", "Sr2": "3 Au (1 at 3.28 and 2 at 3.34 Å), 2 Sn at 3.56 Å and 4 Sr (2 at 3.81, 1 at 3.89 and 1 at 4.16 Å)", "Au": "1 Au at 2.88 Å and 8 Sr (2 at 3.28, 4 at 3.34 and 2 at 3.36 Å)", "Sn": "10 Sr (8 at 3.56 and 2 at 3.91 Å)"}, "lowest_mixture_of_other_formulas": [{"formula": "Sr3Au2", "space_group": "R-3", "share_of_atoms": 0.625, "formation_energy_eV_per_atom": -0.693, "structure_is_from": "the Materials Project"}, {"formula": "Sr2Sn", "space_group": "Pnma", "share_of_atoms": 0.375, "formation_energy_eV_per_atom": -0.753, "structure_is_from": "the Materials Project"}], "energy_above_that_mixture_meV_per_atom": 21}, "structure": {"cell": {"a": 8.432, "c": 15.631}, "sites": [["Sr", "4c", 0, 0, 0], ["Sr", "16l", 0.1742, 0.6742, 0.1399], ["Au", "8h", 0.3794, 0.8794, 0], ["Sn", "4a", 0, 0, 0.25]], "relaxed_in": "r²SCAN", "before_relaxation": {"source": "a calculated one from the Alexandria database", "space_group": "I4/mcm", "cell": {"a": 8.489, "c": 15.62}, "sites": [["Sr", "4c", 0, 0, 0], ["Sr", "16l", 0.1717, 0.6717, 0.1401], ["Au", "8h", 0.376, 0.876, 0], ["Sn", "4a", 0, 0, 0.25]]}}, "notes_on_the_results": {"notes": ["The relaxed crystal is itself among the listed phases, one from Alexandria.", "The magnetic order is undecided, since no order with opposed spins was tried. DFT often gives a metal weak moments that the real one lacks, so this one's may not be real."]}, "run_times": {"relaxation_and_ground_state": ["The learned potential PET-MAD, first guess at the structure, which DFT may not use (16 atoms): 12 s on 4 vCPUs (AMD EPYC).", "r²SCAN single point, 2 runs (16 atoms): 16 s (75 k-points, light settings) and 18 s (16 k-points, spin-polarised) on 4 vCPUs (Intel Xeon).", "r²SCAN single point, 4 runs (16 atoms): from 8 s (75 k-points, spin-polarised, light settings) to 40 s (200 k-points, spin-polarised) on 16 vCPUs, summing to 74 s.", "r²SCAN relaxation, 2 runs (16 atoms, 75 k-points, spin-polarised, 6 steps): 1.8 to 2.1 min each on 16 vCPUs (Intel Xeon).", "r²SCAN single point with band energies (16 atoms, 200 k-points, bands at 61 k-points, spin-polarised): 82 s on 16 vCPUs (Intel Xeon).", "r²SCAN single point with density of states (16 atoms, 32 k-points, 256-point k-mesh for the density of states, spin-polarised): 19 s on 16 vCPUs (AMD EPYC).", "r²SCAN+SOC single point with density of states (16 atoms, 32 k-points, 256-point k-mesh for the density of states): 94 s on 16 vCPUs (Intel Xeon).", "Together these used 2.3 vCPU-hours."]}}